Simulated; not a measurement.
{"formula": "Y3PtIn5", "space_group": "P-62m", "property": "electric field gradients and quadrupole couplings", "method": {"name": "r²SCAN", "program": "dft", "known_error": "These runs use's own PAW data, which differ from the ground state's."}, "notes": ["The gradients are for atoms at rest. Vzz is the tensor's principal value of largest size. A coupling is the size of eQVzz/h, for the isotope's tabulated quadrupole moment Q (Stone, IAEA, INDC(NDS)-0833, 2021). A site's number counts its element's sites in the structure's order.", "Spin–orbit coupling is left out, which can move the gradients at and beside Pt and In. In our tests it moved some heavy elements' by next to nothing, and Bi's in Bi₂Se₃ by over half.", "At Y, In1 and In2, a coarser mesh of k-points may change the gradient by up to a quarter, or by 0.04 × 10²¹ V/m² where it is small.", "We haven't compared a gradient at Pt with measurement, so the known error doesn't cover it."], "caution": "Some of these results are doubtful; see the notes after them.", "values": {"sites": {"Y": {"Vzz_1e21_V_per_m2": 2.69, "asymmetry": 0.84}, "Pt": {"Vzz_1e21_V_per_m2": 1.04, "asymmetry": 0.0, "Vzz_axis": "along c"}, "In1": {"Vzz_1e21_V_per_m2": -13.1, "asymmetry": 0.0, "isotope": "115In", "quadrupole_coupling_size_MHz": 244, "highest_NQR_line_MHz": 40.6}, "In2": {"Vzz_1e21_V_per_m2": -8.8, "asymmetry": 0.41, "isotope": "115In", "quadrupole_coupling_size_MHz": 164, "highest_NQR_line_MHz": 27.0}}}, "structure": {"cell": {"a": 7.481, "c": 4.464}, "sites": [["Y", "3f", 0.3968, 0, 0], ["Pt", "1a", 0, 0, 0], ["In", "2d", "1/3", "2/3", 0.5], ["In", "3g", 0.7592, 0, 0.5]], "relaxed_in": "r²SCAN", "starting_structure": "a guess, made by putting other elements into another crystal's structure, and relaxing or resizing it with learned potentials"}, "ground_state": {"method": "r²SCAN", "program": "dft", "energy_above_hull_meV_per_atom": 0, "magnetic_order": "none"}, "notes_on_the_results": {"notes": ["By Löwdin's projections in the DFT code, Pt's d orbitals hold 8.99 electrons, and dxy + dx²−y² − (dxz + dyz)/2 − dz² is +0.07, with z along the axis of Vzz. These counts move charge from anions to cations, so they compare only between sites with like neighbours, and to about 0.03 electron. A positive imbalance makes Vzz more positive, but uneven p orbitals, which aren't counted, often outweigh it.", "The gradient at Pt is what is left of large parts that cancel.", "Where the asymmetry is near 1, Vzz's sign and axis say little."]}, "run_times": {"this_property": ["r²SCAN single point with electric field gradients (9 atoms, 2,178 k-points): 84 s on 4 vCPUs (Intel Xeon).", "r²SCAN single point with electric field gradients on a coarser k-mesh as a check (9 atoms, 1,134 k-points): 45 s on 4 vCPUs (Intel Xeon).", "r²SCAN single point (9 atoms, 539 k-points): 27 s on 4 vCPUs (AMD EPYC).", "Together these used 10 vCPU-minutes."]}}